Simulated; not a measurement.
{"formula": "MnCoSb", "space_group": "Fm-3m", "property": "magnetocrystalline anisotropy and orbital moments", "method": {"name": "r²SCAN with spin–orbit coupling, by second variation with a local stand-in for r²SCAN's exchange–correlation kernel in the spins' response", "program": "dft", "known_error": "We haven't tested its orbital moments against measurements."}, "notes": ["Orbital moments are means over a site's atoms, within atomic spheres, in second variation, and positive where parallel to the atom's spin.", "The finest k-mesh has 125 points, with 215 empty bands and a smearing of 0.1 eV.", "The remaining notes are on the crystal's structure and ground state.", "r²SCAN can give a metal moments that are too large, or that the real one lacks, and can choose the wrong order.", "r²SCAN's large moments on Mn made several metals' volumes over 5% too large in our tests."], "structure": {"cell": {"a": 11.673}, "sites": [["Mn", "4a", 0, 0, 0], ["Mn", "4b", 0.5, 0.5, 0.5], ["Mn", "24d", 0, 0.25, 0.25], ["Co", "32f", 0.1222, 0.1222, 0.1222], ["Sb", "8c", 0.25, 0.25, 0.25], ["Sb", "24e", 0.2579, 0, 0]], "relaxed_in": "r²SCAN", "starting_structure": "a calculated one from the Open Quantum Materials Database"}, "values": {"anisotropy_constant_MJ_per_m3": null, "spin_magnetisation_T": 0.86, "orbital_moments_μB": {"spins along a": {"Mn1": 0.021, "Mn2": 0.019, "Mn3": 0.014, "Co": 0.028, "Sb1": 0.002}}}, "measured": ["Measured: saturation moment per atom 1.333 μB (magnetization).", "Measured: saturation moment per atom 1.27 μB (Fm-3m superstructure of C1b, stoichiometric bulk sample)."], "ground_state": {"method": "r²SCAN", "program": "dft", "energy_above_hull_meV_per_atom": 0, "magnetic_order": "ferrimagnetic"}, "notes_on_the_results": {"notes": ["In the calculated order, spins are parallel out to 4.03 Å, and opposed in all of the Mn2–Mn3 pairs at 4.13 Å and in none of the Mn3–Mn3 pairs at 4.13 Å. An element's sites are numbered as they come in the structure. The real crystal's pattern can be another.", "Spin–orbit coupling is added to the collinear state by second variation. In r²SCAN the spin moments within atomic spheres are Mn1 3.28, Mn2 −3.91, Mn3 3.81, Co 0.88, Sb1 −0.05 μB.", "The crystal and its order are cubic, so to second order in the coupling no direction is favoured. The fourth-order constant that is left isn't calculated. In a metal it is usually some hundredths of a MJ/m³, but can be much more where an atom has a large orbital moment."]}, "run_times": {"this_property": ["r²SCAN single point with force-theorem magnetic anisotropy (24 atoms, 5×5×5 k-mesh, spin-polarised): 93 s on 16 vCPUs (AMD EPYC)."]}}